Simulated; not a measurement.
{"formula": "V2O3F3", "space_group": "P1", "property": "a calculation that gave no result", "of": {"calculation": "a switching path"}, "method": {"name": "a switching path, for the crystal as relaxed in r²SCAN+U (U = 1 eV on V)", "program": "The DFT code for the ground state"}, "notes": ["The remaining notes are on the crystal's structure and ground state.", "r²SCAN+U can choose the wrong magnetic order, or give one to a crystal that really has none.", "A U can give moments to a compound with one d electron that really has none, as it does the metal SrVO₃, and VO₂, whose ions really pair."], "caution": "The crystal's structure or ground state is in some doubt; see the notes after the results.", "structure": {"cell": {"a": 5.115, "b": 5.159, "c": 12.969, "alpha": 90.03, "beta": 90.36, "gamma": 119.58}, "sites": [["V", "1a", 0, 0, 0], ["V", "1a", 0.0187, 0.002, 0.4947], ["V", "1a", 0.3248, 0.6355, 0.8377], ["V", "1a", 0.3983, 0.6667, 0.3248], ["V", "1a", 0.7056, 0.3033, 0.655], ["V", "1a", 0.7373, 0.3437, 0.172], ["O", "1a", 0.0195, 0.4374, 0.2545], ["O", "1a", 0.0618, 0.5898, 0.7571], ["O", "1a", 0.1563, 0.3508, 0.9184], ["O", "1a", 0.3949, 0.1112, 0.5905], ["O", "1a", 0.5962, 0.5869, 0.246], ["O", "1a", 0.7295, 0.9159, 0.4186], ["O", "1a", 0.7409, 0.7885, 0.9186], ["O", "1a", 0.8172, 0.0989, 0.0829], ["O", "1a", 0.9518, 0.2473, 0.5897], ["F", "1a", 0.1527, 0.758, 0.4256], ["F", "1a", 0.3123, 0.9247, 0.9209], ["F", "1a", 0.311, 0.3419, 0.4198], ["F", "1a", 0.4012, 0.2574, 0.0816], ["F", "1a", 0.4422, 0.0114, 0.2521], ["F", "1a", 0.4932, 0.4619, 0.7548], ["F", "1a", 0.6331, 0.03, 0.7586], ["F", "1a", 0.8069, 0.6765, 0.5922], ["F", "1a", 0.985, 0.6836, 0.0815]], "relaxed_in": "r²SCAN+U (U = 1 eV on V)", "starting_structure": "a calculated one from the Materials Project"}, "ground_state": {"method": "r²SCAN+U", "program": "dft", "energy_above_hull_meV_per_atom": 11, "magnetic_order": "antiferromagnetic"}, "notes_on_the_results": {"notes": ["The polarisation would be the change from a reference, a non-polar structure halfway to the reversed crystal, and each one that DFT was given couldn't be relaxed, or changed too far as it relaxed. The search found only far references, which take a large shear, or a shift of over 1.2 Å for some atom or 0.56 Å as a root mean square. A real crystal may well not switch by so long a route.", "The remaining notes are on the crystal's structure and ground state.", "Another structure of this formula, one built by analogy in space group P-1, is large and not calculated here, and lies about 6 meV per atom below the crystal by learned potentials' estimate. The estimate rests on a structure that a learned potential relaxed, and DFT didn't."]}, "run_times": {"this_calculation": ["The learned potential PET-OMat, screening of polarisation-switching paths (48 atoms, 2 paths): 43 s on 4 vCPUs (AMD EPYC).", "r²SCAN+U relaxation, with its SCF unconverged, 3 runs (48 atoms, 20 k-points, spin-polarised): from 16 min (15 steps) to 27 min (4 steps) on 16 vCPUs, summing to 63 min.", "r²SCAN+U relaxation, unconverged, 3 runs (48 atoms, 20 k-points, spin-polarised, 30 steps): 61 to 96 min each on 32 vCPUs (AMD EPYC), summing to 4.2 h.", "r²SCAN+U relaxation, 8 runs (48 atoms, spin-polarised): from 63 s (32 k-points, 2 steps) to 6.8 min (20 k-points, 29 steps) on 16 vCPUs (AMD EPYC), summing to 24 min.", "r²SCAN+U single point, 4 runs (48 atoms, spin-polarised): from 96 s (56 k-points) to 4.0 min (180 k-points) on 16 vCPUs (AMD EPYC), summing to 10 min.", "Together these used 159 vCPU-hours."]}}